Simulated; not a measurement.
{"formula": "LaPd3Al5", "space_group": "Cmcm", "property": "orbital make-up of the electronic states", "method": {"name": "r²SCAN, with Löwdin's projections of the states", "program": "our DFT code", "known_error": "In our tests on 61 crystals, our DFT code and VASP agreed within 0.05 eV on a centre and 1 point on a share nine times in ten, but another choice of orbitals often changes a share by 10 to 60% of itself, and typically moves a centre by 0.1 eV, or by 0.3 for an early metal's d and 0.7 for a metal's p."}, "notes": ["Our DFT code projects the states on free atoms' orbitals, made orthogonal by Löwdin's method, and our own script averages over energy, so counts and shares are approximate.", "A shell's centre is the mean energy of the middle 80% of its filled states, over all its element's atoms, and its marks are the means around their 10% and 90% points. Its count includes its share of the bonds, so a formally empty shell has one too.", "Energies are from the Fermi level, and states are counted down to −12 eV, or −17 for La 5d and Al 3p. A shell may have gaps between its marks, so its centre is a mean and needn't be a level. Weight in a distant band can pull a mark far out, and the centre too.", "Densities of states are of both spins, and are converged to about 5%, except beside narrow peaks and in dips. Those at the Fermi level are averaged over about 0.1 eV, so beside a steep edge they take in its tail.", "The rest of the states lies in shells that aren't named, such as most elements' outer s, or in no orbital, as between the atoms. Most metals' empty p shells aren't projected on, so their neighbours' counts and shares take in part of that weight.", "The d shell of La is wide enough to take in part of the neighbours' states, so its weight in the filled states and at the Fermi level can be too high.", "The f shell of La is empty in the free atom, so its count is mixed in from other states, and its weight in the filled states and at the Fermi level depends much on the projection."], "values": {"filled_shells": {"La 5d": {"electrons_per_atom": 1.9, "centre_eV": -1.96, "lower_mark_eV": -5.5, "upper_mark_eV": -0.3}, "La 4f": {"electrons_per_atom": 0.1, "centre_eV": -1.61, "lower_mark_eV": -4.5, "upper_mark_eV": -0.2}, "Pd 4d": {"electrons_per_atom": 9.3, "centre_eV": -4.04, "lower_mark_eV": -5.6, "upper_mark_eV": -2.6}, "Al 3p": {"electrons_per_atom": 2.2, "centre_eV": -3.44, "lower_mark_eV": -7.4, "upper_mark_eV": -0.6}}, "states_at_the_fermi_level_per_eV_per_atom": 0.38, "mean_states_per_eV_per_atom_in_ranges_from_the_fermi_level": {"−1.5 to 0 eV": 0.45, "−0.3 to 0 eV": 0.38, "0 to 0.3 eV": 0.38, "0 to 1.5 eV": 0.33}, "shares_at_the_fermi_level_percent": {"Al 3p": 46, "La 5d": 22, "Pd 4d": 13, "La 4f": 3, "the rest": 16}, "states_at_the_fermi_level_per_eV_per_atom_of_its_element": {"La 5d": 0.76, "La 4f": 0.095, "Pd 4d": 0.15, "Al 3p": 0.31}}, "structure": {"cell": {"a": 4.116, "b": 12.838, "c": 12.607}, "sites": [["La", "4c", 0, 0.1662, 0.25], ["Pd", "4c", 0, 0.8775, 0.25], ["Pd", "8f", 0, 0.39, 0.5396], ["Al", "4a", 0, 0, 0], ["Al", "8f", 0, 0.2003, 0.5626], ["Al", "8f", 0, 0.4448, 0.1494]], "relaxed_in": "r²SCAN", "starting_structure": "a calculated one from the Alexandria database"}, "ground_state": {"method": "r²SCAN", "program": "our DFT code", "energy_above_hull_meV_per_atom": 62, "magnetic_order": "none"}, "notes_on_the_results": {"notes": ["Within 1.5 eV of the Fermi level the density of states, per eV and atom and averaged over about 0.1 eV, is highest (0.63) at the upper end of that range. Within 1.5 eV of the Fermi level it is lowest (0.21) at +1.15 eV."]}, "run_times": {"this_property": ["Our DFT code, r²SCAN single point with density of states (18 atoms, 243 k-points, 1,734-point k-mesh for the density of states): 65 s on 16 vCPUs (AMD EPYC)."]}}